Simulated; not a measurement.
{"formula": "Ca2AuGa4Al3", "space_group": "P-4m2", "property": "electric field gradients and quadrupole couplings", "method": {"name": "r²SCAN", "program": "dft", "known_error": "These runs use's own PAW data, which differ from the ground state's."}, "notes": ["The gradients are for atoms at rest. Vzz is the tensor's principal value of largest size. A coupling is the size of eQVzz/h, for the isotope's tabulated quadrupole moment Q (Stone, IAEA, INDC(NDS)-0833, 2021). A site's number counts its element's sites in the structure's order.", "Spin–orbit coupling is left out, which can move the gradients at and beside Au. In our tests it moved some heavy elements' by next to nothing, and Bi's in Bi₂Se₃ by over half."], "structure": {"cell": {"a": 4.241, "c": 11.073}, "sites": [["Ca", "2g", 0, 0.5, 0.2456], ["Au", "1a", 0, 0, 0], ["Ga", "1c", 0.5, 0.5, 0.5], ["Ga", "1d", 0, 0, 0.5], ["Ga", "2g", 0, 0.5, 0.8604], ["Al", "1b", 0.5, 0.5, 0], ["Al", "2g", 0, 0.5, 0.6356]], "relaxed_in": "r²SCAN", "starting_structure": "a calculated one from the Alexandria database"}, "values": {"sites": {"Ca": {"Vzz_1e21_V_per_m2": 0.81, "asymmetry": 0.11, "isotope": "43Ca", "quadrupole_coupling_size_MHz": 0.801, "highest_NQR_line_MHz": 0.171}, "Au": {"Vzz_1e21_V_per_m2": -8.85, "asymmetry": 0.0, "Vzz_axis": "along c", "isotope": "197Au", "quadrupole_coupling_size_MHz": 117, "highest_NQR_line_MHz": 58.5}, "Ga1": {"Vzz_1e21_V_per_m2": -6.37, "asymmetry": 0.0, "isotope": "69Ga", "quadrupole_coupling_size_MHz": 26.3, "highest_NQR_line_MHz": 13.2}, "Ga2": {"Vzz_1e21_V_per_m2": -6.36, "asymmetry": 0.0, "isotope": "69Ga", "quadrupole_coupling_size_MHz": 26.3, "highest_NQR_line_MHz": 13.1}, "Ga3": {"Vzz_1e21_V_per_m2": -2.98, "asymmetry": 0.68, "isotope": "69Ga", "quadrupole_coupling_size_MHz": 12.3, "highest_NQR_line_MHz": 6.61}, "Al1": {"Vzz_1e21_V_per_m2": -1.67, "asymmetry": 0.0, "isotope": "27Al", "quadrupole_coupling_size_MHz": 5.92, "highest_NQR_line_MHz": 1.77}, "Al2": {"Vzz_1e21_V_per_m2": -1.52, "asymmetry": 0.09, "isotope": "27Al", "quadrupole_coupling_size_MHz": 5.37, "highest_NQR_line_MHz": 1.61}}}, "ground_state": {"method": "r²SCAN", "program": "dft", "energy_above_hull_meV_per_atom": 87, "magnetic_order": "none"}, "notes_on_the_results": {"notes": ["By Löwdin's projections in the DFT code, Au's d orbitals hold 9.57 electrons, and dxy + dx²−y² − (dxz + dyz)/2 − dz² is +0.01, with z along the axis of Vzz. These counts move charge from anions to cations, so they compare only between sites with like neighbours, and to about 0.03 electron. A positive imbalance makes Vzz more positive, but uneven p orbitals, which aren't counted, often outweigh it.", "The gradient at Au is less sure than the known error says. Those of linear gold(I) were 11 to 38% too small, and those of square-planar gold(III) up to 1.9 mm/s off, most of all where the measured one is near zero.", "At Ca, Ga1, Ga2, Ga3, Al1 and Al2, a coarser mesh of k-points may change the gradient by up to a quarter, or by 0.04 × 10²¹ V/m² where it is small."]}, "run_times": {"this_property": ["r²SCAN single point with electric field gradients (10 atoms, 1,960 k-points): 41 s on 4 vCPUs (AMD EPYC).", "r²SCAN single point with electric field gradients on a coarser k-mesh as a check (10 atoms, 968 k-points): 87 s on 4 vCPUs (Intel Xeon).", "r²SCAN single point (10 atoms, 432 k-points): 23 s on 4 vCPUs (AMD EPYC).", "Together these used 10 vCPU-minutes."]}}